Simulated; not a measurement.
{"defect": "S in place of O", "place": "6.0 Å into the amorphous HfO₂ from interface 1, monolayer WS₂ under amorphous HfO₂", "stack": "amorphous HfO₂ on monolayer WS₂", "series": ["S on the O site of amorphous HfO₂ in a stack of amorphous HfO₂ on monolayer WS₂, by its depth at interface 1, monolayer WS₂ under amorphous HfO₂"], "model": "The clean cell has 198 atoms and is 12.7 × 11.0 Å in the plane. It repeats 6 Å of monolayer WS₂ and 13 Å of amorphous HfO₂, with no vacuum. The periodic stack alternates unstrained monolayer WS₂ with amorphous HfO₂, whose outermost O atoms are 11 Å apart, across van der Waals gaps. One S atom has a weak bond of 2.9 Å to an exposed Hf. The oxide's faces have 2.9 hydroxyl groups per nm². The oxide was melted and quenched alone, between flat walls, on the learned potential NEP89, and then annealed on the learned potential PET-MAD, while a restraint kept the film from polarising along the normal. This one was chosen from 8 that r²SCAN+rVV10 relaxed, by their energies, gaps, built-in fields and odd coordinations. It was made with Mo, of which W then replaced all. r²SCAN+rVV10 aged it by keeping whichever of 294 local disturbances lowered it without ordering the glass further, and relaxed its atoms and its period. It is one model of many possible local structures.", "method": "Plane-wave PAW DFT in our DFT code, with waves that fade out about a cutoff of 510 eV and end at 561, the one k-point (¼, ¼, ¼) and 0.01 eV of Gaussian smearing. The meta-GGA r²SCAN and the screened hybrid HSE06 each relaxed all the atoms, at a fixed lattice. In this stack r²SCAN has rVV10 and HSE06 has D3(BJ), and the others have no dispersion. In the model that corrects for periodic images, the sheet has its bulk crystal's permittivities over one layer's spacing, and a further 0.6 Å of vacuum, with smoothed edges, parts it from the insulator on each side. That width was fitted to the far atoms' potentials in 58 charged states of such stacks with glasses, and in five with h-BN. The learned potential PET-MAD, which knows no charge, relaxed 44 starts near this site and proposed 10 forms. Rough neutral single points, and then the relaxed states' orbitals, suggested which charges could be stable with the Fermi level between about -1.3 and 3.7 eV on HSE06's scale below. No charge past ±4 was tried, nor past ±2 in a cell that differs from the clean one only by an O atom or an added H. This case is an exception, as its search went on to +6. r²SCAN relaxed the likeliest forms, and some that were built by rule, with the charge +6, +5, +4, +3, +2, +1 or 0. In each charge that it held, it also relaxed any new form among the lowest two that another learned potential found from those forms and 32 or more distortions. That search had two rounds, whose starts and forms are counted together, repeats included. The second had more and other distortions, and handed up to twice as many forms to r²SCAN. There were also starts with the guest bonded to nearby O atoms, as nitrite, sulfite or selenite, and with any H of its own as a proton beside it. At the last, a form with another O on the guest's site also counted if the guest was near that site and bonded to that O, or about as near as in the form that it replaced. At the last, one or more charges were also relaxed from the next charge's atoms. HSE06 relaxed the lowest of them and further starts, with the charge +6, +5, +4, +3, +2, +1 or 0. Each charge's lowest state was then solved again, in every functional, with a free spin and a search for lower electronic states. A charge counts only if it stays at the defect. Its periodic images are removed by this study's own solution of Komsa and Pasquarello's model, with a Gaussian charge and a fitted dipole between layers of calculated permittivity, lined up at the far atoms. As a check, HSE06 relaxed each state again in a cell of twice the area, without that search. A layer's band edges are calculated apart, in the same functional on a k-mesh, and lined up by the potential at its inner atoms. They are the bulk material's, and lack a thin layer's confinement, though a monolayer's are those of the lone sheet. A crystal's have r²SCAN's shift from spin–orbit coupling, which nothing else has, and a glass's lie in the tails of its bands. No energy has vibrations or temperature.", "known_errors": "Against 10 measured levels of dangling bonds at Si and SiC under SiO₂, HSE06 was 0.58 eV off on average (28% of the gap). That failed our check, as it did no better between like cases than predicting no change. On Si its +1/0 levels were on average 0.31 eV too low (28%), and its 0/−1 levels 0.13 eV too high (12%). On SiC those of a C adatom over a second-layer C, which may not be the measured centre, were 2.01 eV too high (62%). Against 46 measured levels of main-group defects in bulk crystals, placed in the middle of such stacks' channels, HSE06 gave a value for 43, and was 0.13 eV off on average (7% of the gap). That missed our marks, but beat predicting no change between like cases. Against 24 measured levels of transition metals placed likewise, HSE06 was 0.18 eV off on average (13% of the gap). That passed our check. Against 9 measured levels in insulators, which are less surely assigned, HSE06 gave a value for 7, and was 0.54 eV off on average (8% of the insulator's calculated gap), mostly too low. That missed our marks, but beat predicting no change between like cases. Against 36 measured valence offsets at insulators, HSE06 was 0.73 eV off on average (36% of their size), mostly too low. That missed our marks, but beat predicting no change between like cases. HSE06's isotropic hyperfine couplings were a median of 22% from 9 measured ones. That missed our marks, but beat predicting no change between like cases. A 4×4 k-mesh moved r²SCAN's formation energies of seven defects by up to 0.03 eV (about 1%) in a stack on Si that is 12 Å wide, and a Si vacancy's by 0.18 eV (about 5%) in one of 11 Å. The search for forms had one round unless the method says two, and it can miss a lower one, above all in a glass. After one round, a harder search put some charge over 0.1 eV lower in r²SCAN in 18 of 70 random defects, by 0.55 eV on average (19% of those formation energies) and up to 1.3. After two, a third round did so in 8 of 50 others, by 0.47 eV on average (23% of those formation energies) and up to 1.0. A state with fewer than two unpaired electrons had our DFT code's light search for lower electronic states, and its standard one lowered none of 180 such states. In 139 defects, VASP's r²SCAN levels on the same structures differed by 0.02 eV on average (0.8% of the first layer's HSE06 gap).", "notes": ["In HSE06 these atoms have left their sites in the clean stack, by up to 2.2 Å: in charge +6, S199 and O180; in charge +5 and +4, S199 and O186. The energies and levels of such a charge include that rearrangement.", "In HSE06's charge +6, +5 and +4 the stack has rebonded well beyond the defect, and an atom over 5 Å away has moved by over 1 Å. Its energy and levels include that rearrangement.", "In HSE06's charge +6, +5 and +4 the atoms that have moved or rebonded reach nearly or right across the cell, so that form may need its own periodic images. ", "The defect may have further levels in its own layer's wider gap, since a charge whose orbital lies in the bands of monolayer WS₂ can't be kept on it here.", "At a level outside the gap of monolayer WS₂, one of the two charges would in time give its carrier to those bands. It stays at the defect here, since this thin cell's gap is wider or its own atoms hold it."], "conventions": "Edges, levels and orbitals count from each functional's own valence edge of monolayer WS₂, where that layer comes nearest to the defect. A formation energy has the Fermi level there, and exchanges atoms with orthorhombic S₈ and O₂ molecules. A solid element has its r²SCAN structure, a dense k-mesh, and no spin unless it's Cr, Mn, Fe, Co or Ni. Atoms keep their numbers in the clean stack. The near atoms' places count from the defect's centre, with z across the layers. Each is at its periodic image nearest that, so a bond may cross the cell's edge. An IAO charge is an atom's charge in our DFT code's intrinsic atomic orbitals. A distortion leaves out any shift of the whole sheet against the film.", "the_site_in_the_clean_stack_in_HSE06": {"atoms": [{"atom": "O159", "bonds_angstrom": ["Hf 2.088", "Hf 2.124", "Hf 2.176"], "bond_angles_degrees": [107.5, 117.2, 135.1], "iao_charge": -0.78}]}, "band_edges_eV": {"HSE06": {"monolayer WS₂": {"valence": 0.0, "conduction": 2.07}, "amorphous HfO₂": {"valence": -1.3, "conduction": 4.25}}, "TASK": {"monolayer WS₂": {"valence": 0.0, "conduction": 1.78}, "amorphous HfO₂": {"valence": -0.75, "conduction": 4.57}}, "r²SCAN": {"monolayer WS₂": {"valence": 0.0, "conduction": 1.71}, "amorphous HfO₂": {"valence": -0.83, "conduction": 3.59}}}, "lowest held charges as the Fermi level rises through the gap of monolayer WS₂": {"HSE06": ["+6", "+4", "+2", "0"], "TASK": ["+6", "+4", "0"]}, "charge_transition_levels": [{"charges": "+6/+5", "eV": {"HSE06": 0.69, "TASK": 0.09, "r²SCAN": 0.09}, "against monolayer WS₂": {"in the gap": ["HSE06", "HISS", "TASK", "r²SCAN"]}, "in_HSE06": {"both_charges_can_be_the_lowest": false, "mass_weighted_distortion_angstrom_root_u": 38.1, "note": "The two charges differ in their bonds, so the distortion and any relaxation energy include that rebonding, which may have a barrier.", "from the edges of monolayer WS₂, eV": {"over_valence": 0.69, "under_conduction": 1.38}, "from the edges of amorphous HfO₂, eV": {"over_valence": 1.99, "under_conduction": 3.56}}}, {"charges": "+6/+4", "eV": {"HSE06": 0.32, "TASK": 0.03, "r²SCAN": -0.06}, "against monolayer WS₂": {"in the gap": ["HSE06", "HISS", "TASK"], "under the valence edge": ["r²SCAN"]}, "in_HSE06": {"both_charges_can_be_the_lowest": true, "mass_weighted_distortion_angstrom_root_u": 38.9, "note": "The two charges differ in their bonds, so the distortion and any relaxation energy include that rebonding, which may have a barrier.", "from the edges of monolayer WS₂, eV": {"over_valence": 0.32, "under_conduction": 1.75}, "from the edges of amorphous HfO₂, eV": {"over_valence": 1.62, "under_conduction": 3.94}}}, {"charges": "+5/+4", "eV": {"HSE06": -0.06, "TASK": -0.03, "r²SCAN": -0.21}, "against monolayer WS₂": {"under the valence edge": ["HSE06", "HISS", "TASK", "r²SCAN"]}, "in_HSE06": {"both_charges_can_be_the_lowest": false, "mass_weighted_distortion_angstrom_root_u": 5.7, "from the edges of monolayer WS₂, eV": {"over_valence": -0.06, "under_conduction": 2.13}, "from the edges of amorphous HfO₂, eV": {"over_valence": 1.24, "under_conduction": 4.31}, "at the fixed atoms of charge +5": {"vertical_level_eV": 1.22, "relaxation_energy_eV": 1.28}}}, {"charges": "+4/+2", "eV": {"HSE06": 0.57, "TASK": 0.43, "r²SCAN": 0.17}, "against monolayer WS₂": {"in the gap": ["HSE06", "HISS", "TASK", "r²SCAN"]}, "in_HSE06": {"both_charges_can_be_the_lowest": true, "mass_weighted_distortion_angstrom_root_u": 26.8, "note": "The two charges differ in their bonds, so the distortion and any relaxation energy include that rebonding, which may have a barrier.", "from the edges of monolayer WS₂, eV": {"over_valence": 0.57, "under_conduction": 1.5}, "from the edges of amorphous HfO₂, eV": {"over_valence": 1.87, "under_conduction": 3.68}}}, {"charges": "+2/+1", "eV": {"HSE06": 1.2, "TASK": 1.02, "r²SCAN": 0.75}, "against monolayer WS₂": {"in the gap": ["HSE06", "HISS", "TASK", "r²SCAN"]}, "in_HSE06": {"both_charges_can_be_the_lowest": false, "mass_weighted_distortion_angstrom_root_u": 16.2, "note": "The two charges differ in their bonds, so the distortion and any relaxation energy include that rebonding, which may have a barrier.", "from the edges of monolayer WS₂, eV": {"over_valence": 1.2, "under_conduction": 0.86}, "from the edges of amorphous HfO₂, eV": {"over_valence": 2.51, "under_conduction": 3.05}, "eV in a cell of twice the area": 1.08}}, {"charges": "+2/0", "eV": {"HSE06": 0.6, "TASK": 0.36, "r²SCAN": 0.28}, "against monolayer WS₂": {"in the gap": ["HSE06", "HISS", "TASK", "r²SCAN"]}, "in_HSE06": {"both_charges_can_be_the_lowest": true, "mass_weighted_distortion_angstrom_root_u": 19.2, "note": "The two charges differ in their bonds, so the distortion and any relaxation energy include that rebonding, which may have a barrier.", "from the edges of monolayer WS₂, eV": {"over_valence": 0.6, "under_conduction": 1.47}, "from the edges of amorphous HfO₂, eV": {"over_valence": 1.9, "under_conduction": 3.66}, "eV in a cell of twice the area": 0.53}}, {"charges": "+1/0", "eV": {"HSE06": -0.01, "TASK": -0.31, "r²SCAN": -0.19}, "against monolayer WS₂": {"under the valence edge": ["HSE06", "TASK", "r²SCAN"], "in the gap": ["HISS"]}, "in_HSE06": {"both_charges_can_be_the_lowest": false, "mass_weighted_distortion_angstrom_root_u": 5.6, "note": "The two charges differ in their bonds, so the distortion and any relaxation energy include that rebonding, which may have a barrier.", "from the edges of monolayer WS₂, eV": {"over_valence": -0.01, "under_conduction": 2.08}, "from the edges of amorphous HfO₂, eV": {"over_valence": 1.29, "under_conduction": 4.27}, "at the fixed atoms of charge +1": {"vertical_level_eV": 1.17, "relaxation_energy_eV": 1.18}, "eV in a cell of twice the area": -0.01}}], "U = E(q+1) + E(q−1) − 2E(q), in eV, by q": {"+5": {"HSE06": -0.75, "TASK": -0.12, "r²SCAN": -0.3}, "+1": {"HSE06": -1.22, "TASK": -1.32, "r²SCAN": -0.94}}, "charge_states": [{"charge": "+6", "formation_energy_eV": {"HSE06": 0.22, "r²SCAN": 2.75}, "in_HSE06": {"net_spin_moment_mu_B": 0, "atoms": [{"atom": "S199", "bonds_angstrom": {"O130": 1.522, "O110": 1.527, "O104": 1.549, "Hf52": 2.822}, "bond_angles_degrees": [99.6, 102.7, 103.4, 106.5, 117.0, 125.5], "iao_charge": 1.76}, {"atom": "Hf56", "bonds_angstrom": {"O132": 1.965, "O153": 1.978, "O122": 2.046, "O126": 2.072, "O172": 2.093}, "iao_charge": 1.56, "iao_charge_in_the_clean_stack": 1.5}, {"atom": "O180", "bonds_angstrom": {"Hf93": 2.039, "Hf88": 2.103, "Hf84": 2.164}, "bond_angles_degrees": [100.4, 117.3, 138.2], "iao_charge": -0.8, "iao_charge_in_the_clean_stack": -0.82}, {"atom": "Hf59", "bonds_angstrom": {"O99": 1.912, "O167": 2.059, "O120": 2.169, "O132": 2.188, "O113": 2.208, "O155": 2.217}, "iao_charge": 1.61, "iao_charge_in_the_clean_stack": 1.55}, {"atom": "Hf61", "bonds_angstrom": {"O177": 2.02, "O147": 2.031, "O123": 2.063, "O163": 2.067, "O165": 2.079, "O182": 2.144}, "iao_charge": 1.53, "iao_charge_in_the_clean_stack": 1.5}, {"atom": "O175", "bonds_angstrom": {"Hf67": 1.942, "Hf91": 2.09, "Hf52": 2.564}, "bond_angles_degrees": [85.8, 87.1, 161.9], "iao_charge": -0.74, "iao_charge_in_the_clean_stack": -0.8}, {"atom": "Hf70", "bonds_angstrom": {"O127": 1.87, "O128": 1.906, "O126": 2.051, "O137": 2.095, "S30": 2.722}, "iao_charge": 1.49, "iao_charge_in_the_clean_stack": 1.48}, {"atom": "O155", "bonds_angstrom": {"H191": 0.973, "Hf53": 2.168, "Hf59": 2.217}, "bond_angles_degrees": [110.4, 116.5, 124.7], "iao_charge": -0.79}], "new_bonds_angstrom": {"Hf52–O143": 2.09, "Hf52–O175": 2.56, "Hf52–S199": 2.82, "Hf63–O129": 2.79, "Hf71–O104": 2.3, "Hf73–O129": 2.8, "Hf84–O180": 2.16, "Hf86–O141": 2.55, "Hf88–O113": 2.17, "Hf93–O130": 2.44, "O104–S199": 1.55, "O110–S199": 1.53, "O130–S199": 1.52}, "broken_bonds_angstrom": {"Hf56–O180": 3.51, "Hf59–O180": 4.41, "Hf61–O175": 3.35, "Hf70–O155": 3.39, "Hf72–O104": 3.86, "Hf79–O120": 3.95, "Hf84–O104": 4.01, "Hf86–O130": 3.25, "Hf88–O110": 3.12, "Hf93–O104": 3.53}, "largest_move_of_a_host_atom_angstrom": {"within 5 Å": 2.22, "beyond": 1.25}, "included_correction_for_periodic_images_eV": 1.23, "near_atoms_angstrom": {"O104": [0.67, -0.14, 0.33], "S199": [-0.04, -1.34, -0.34], "O168": [-1.13, 1.06, -1.71], "O186": [-1.92, -0.12, 1.37], "O110": [-1.64, -1.55], "Hf71": [-0.09, 0.36, 2.44], "O130": [0.28, -2.56, 0.51], "O107": [-0.92, 2.24, 1.04], "Hf58": [-0.13, 2.52, -0.78], "Hf52": [-2.62, -0.32, -0.86], "O100": [1.81, 1.96, -1.21], "Hf88": [2.9, 0.4, -0.39], "O179": [1.38, 1.73, 2.02], "O180": [2.85, -1.5, 0.5], "O185": [0.07, -1.68, 2.99], "O95": [-1.98, -1.07, -2.63], "O108": [-2.74, -2.22, -0.05], "O120": [3.07, -0.62, -2.1], "O174": [-3.52, 1.48, -0.21], "Hf93": [2.34, -3.08, -0.69], "Hf91": [-3.28, -1.66, 1.95], "O176": [3.97, 0.63, 1.27], "Hf53": [1.79, -1.54, -3.6], "O175": [-4.64, -0.75, 0.65], "Hf84": [4.04, -1.13, 2.27], "O123": [-3.85, 0.39, 3.1], "O113": [4.83, 1.23], "Hf67": [-5.58, 0.59, -0.4], "O167": [4.16, 2.33, -3.0], "Hf59": [4.78, 0.37, -2.99], "O172": [4.18, -3.94, -0.86], "O155": [3.65, -0.84, -4.47], "O122": [5.36, -2.29, 1.04], "O182": [-5.56, 1.78, 1.45], "O132": [5.95, -0.82, -1.57], "O153": [-5.26, -3.56, -0.11], "Hf56": [5.84, -2.67], "O163": [5.31, 2.22, 3.19], "O177": [5.62, -0.79, 3.39], "H191": [3.77, -0.6, -5.4], "Hf61": [-5.85, 0.82, 3.35], "O126": [5.69, -3.36, -2.86], "O128": [-5.47, -1.64, -4.72], "O165": [-5.47, -0.14, 5.15], "O99": [6.28, 0.8, -4.1], "O147": [-5.45, 2.29, 4.69], "O137": [4.3, -4.26, -4.79], "Hf70": [6.09, -3.17, -4.86], "O127": [-5.44, -4.64, -4.9], "S30": [5.93, -2.93, -7.57]}}, "higher_forms_without_the_electronic_search": {"HSE06": [{"eV_higher": 0.61, "net_spin_moment_mu_B": 0, "new_bonds_angstrom": {"Hf52–O143": 1.97, "Hf52–S199": 2.84, "Hf69–O95": 2.51, "Hf71–O104": 2.28, "Hf71–O111": 2.2, "Hf80–O147": 2.53, "Hf84–O180": 2.43, "O104–S199": 1.57, "O130–S199": 1.53, "O186–S199": 1.53}, "broken_bonds_angstrom": {"Hf52–O186": 3.12, "Hf59–O155": 3.19, "Hf59–O180": 3.7, "Hf65–O186": 3.04, "Hf71–O107": 3.24, "Hf72–O104": 3.2, "Hf79–O120": 3.32, "Hf84–O104": 3.32, "Hf92–O174": 3.32, "Hf93–O104": 3.24}}], "r²SCAN": [{"eV_higher": 0.44, "net_spin_moment_mu_B": 0, "new_bonds_angstrom": {"Hf69–O95": 2.51, "Hf71–O104": 2.29, "Hf71–O111": 2.16, "Hf80–O147": 2.26, "Hf86–O106": 2.08, "Hf92–O145": 2.35, "O108–S199": 1.66, "O130–S199": 1.52, "O186–S199": 1.52}, "broken_bonds_angstrom": {"Hf49–O189": 3.3, "Hf59–O180": 3.16, "Hf65–O182": 3.24, "Hf65–O186": 3.22, "Hf71–O107": 3.52, "Hf79–O120": 3.0, "Hf81–O96": 2.99, "Hf82–O136": 3.48, "Hf87–O106": 3.26, "Hf91–O186": 3.22, "Hf92–O174": 3.49}}, {"eV_higher": 0.49, "net_spin_moment_mu_B": 0, "new_bonds_angstrom": {"Hf52–S199": 2.85, "Hf69–O95": 2.5, "Hf71–O104": 2.29, "Hf71–O111": 2.19, "Hf80–O147": 2.46, "Hf84–O180": 2.51, "O104–S199": 1.59, "O130–S199": 1.54, "O186–S199": 1.54}, "broken_bonds_angstrom": {"Hf52–O186": 3.1, "Hf59–O155": 2.97, "Hf59–O180": 3.62, "Hf65–O182": 2.9, "Hf65–O186": 3.01, "Hf71–O107": 3.29, "Hf72–O104": 3.13, "Hf79–O120": 3.24, "Hf84–O104": 3.27, "Hf92–O174": 3.31, "Hf93–O104": 3.18}}, {"eV_higher": 0.58, "net_spin_moment_mu_B": 0, "new_bonds_angstrom": {"S19–Hf62": 3.14, "Hf50–O115": 2.43, "Hf64–O119": 2.54, "Hf69–O95": 2.46, "Hf71–O104": 2.08, "Hf71–O111": 2.15, "Hf72–O114": 2.21, "Hf72–O131": 2.04, "Hf84–O180": 2.56, "Hf91–O174": 2.77, "Hf92–O145": 2.37, "Hf93–S199": 2.92, "O130–S199": 1.5, "O185–S199": 1.62, "O186–S199": 1.54}, "broken_bonds_angstrom": {"Hf50–O151": 3.05, "Hf59–O180": 3.36, "Hf65–O182": 2.89, "Hf65–O186": 3.46, "Hf71–O107": 3.25, "Hf72–O104": 3.46, "Hf72–O130": 3.65, "Hf79–O120": 3.2, "Hf91–O186": 2.94, "Hf92–O174": 3.7}}]}}, {"charge": "+5", "formation_energy_eV": {"r²SCAN": 2.85}, "in_HSE06": {"net_spin_moment_mu_B": 1, "atoms": [{"atom": "S199", "bonds_angstrom": {"O186": 1.531, "O130": 1.532, "Hf93": 2.962}, "bond_angles_degrees": [88.9, 111.4, 121.4], "iao_charge": 1.28}, {"atom": "Hf49", "bonds_angstrom": {"O131": 1.996, "O96": 2.036, "O109": 2.126, "O115": 2.163, "O134": 2.167, "O152": 2.222}, "iao_charge": 1.63, "iao_charge_in_the_clean_stack": 1.61}, {"atom": "O189", "bonds_angstrom": {"H196": 0.962, "Hf81": 2.103, "Hf82": 2.124}, "bond_angles_degrees": [101.4, 114.9, 127.2], "iao_charge": -0.74, "iao_charge_in_the_clean_stack": -0.79}, {"atom": "Hf53", "bonds_angstrom": {"O183": 1.969, "O110": 1.998, "O124": 2.074, "O120": 2.083, "O157": 2.17}, "iao_charge": 1.65, "iao_charge_in_the_clean_stack": 1.6}, {"atom": "O155", "bonds_angstrom": {"H191": 0.972, "Hf70": 2.21, "Hf59": 2.218}, "bond_angles_degrees": [106.6, 107.9, 116.3], "iao_charge": -0.82}, {"atom": "Hf59", "bonds_angstrom": {"O99": 1.942, "O120": 2.025, "O167": 2.103, "O113": 2.155, "O132": 2.217, "O155": 2.218}, "iao_charge": 1.59, "iao_charge_in_the_clean_stack": 1.55}, {"atom": "O180", "bonds_angstrom": {"Hf56": 2.024, "Hf88": 2.041, "Hf93": 2.049}, "bond_angles_degrees": [107.4, 109.7, 142.7], "iao_charge": -0.73, "iao_charge_in_the_clean_stack": -0.82}, {"atom": "Hf65", "bonds_angstrom": {"O117": 2.014, "O107": 2.053, "O171": 2.058, "O174": 2.066, "O123": 2.168, "O151": 2.168}, "iao_charge": 1.56, "iao_charge_in_the_clean_stack": 1.53}], "new_bonds_angstrom": {"Hf52–O143": 2.02, "Hf54–O118": 2.7, "Hf69–O95": 2.54, "Hf71–O104": 2.33, "Hf71–O111": 2.16, "Hf80–O147": 2.26, "Hf86–O106": 2.07, "Hf88–O113": 2.15, "Hf92–O145": 2.28, "Hf93–S199": 2.96, "O130–S199": 1.53, "O186–S199": 1.53}, "broken_bonds_angstrom": {"Hf49–O189": 3.39, "Hf53–O155": 3.05, "Hf59–O180": 3.36, "Hf65–O182": 3.35, "Hf65–O186": 3.39, "Hf71–O107": 3.51, "Hf79–O120": 3.15, "Hf81–O96": 2.99, "Hf82–O136": 3.56, "Hf87–O106": 3.24, "Hf88–O104": 3.11, "Hf91–O186": 3.43, "Hf92–O174": 3.42}, "largest_move_of_a_host_atom_angstrom": {"within 5 Å": 1.61, "beyond": 1.24}, "hirshfeld_spins": {"S199": 0.47, "O130": 0.15, "O186": 0.11}, "hyperfine_couplings_MHz": [{"atom": "S199", "isotope": "S-33", "isotropic": 38.6, "principal_values": [-32.8, -26.0, 174.6]}, {"atom": "O130", "isotope": "O-17", "isotropic": -13.8, "principal_values": [-68.1, 12.5, 14.0]}, {"atom": "O186", "isotope": "O-17", "isotropic": -10.4, "principal_values": [-49.1, 7.8, 9.9]}, {"atom": "O110", "isotope": "O-17", "isotropic": -23.2, "principal_values": [-38.3, -15.7, -15.5]}], "localised_orbitals": [{"eV": -1.38, "spin": "up", "filling": 1.0, "share_on_the_near_atoms": 0.78, "largest_shares": {"S199": 0.35, "O130": 0.12, "O186": 0.1, "O110": 0.06}}, {"eV": 0.83, "spin": "down", "filling": 0.0, "share_on_the_near_atoms": 0.92, "largest_shares": {"S199": 0.45, "O130": 0.13, "O186": 0.1}}], "included_correction_for_periodic_images_eV": 0.73, "near_atoms_angstrom": {"O186": [-0.7, -0.75, 0.83], "S199": [-0.46, -2.07, 0.09], "O110": [1.38, -1.17, -1.38], "O168": [-1.12, 1.18, -1.88], "Hf52": [-2.37, -0.33, -1.13], "O107": [-1.05, 2.33, 0.77], "O179": [1.3, 1.69, 1.75], "Hf71": [0.65, -0.05, 2.69], "O104": [1.8, -1.63, 1.43], "Hf58": [-0.03, 2.72], "O100": [1.83, 1.95, -1.36], "Hf88": [2.92, 0.29, -0.74], "O151": [-1.05, 1.12, 3.1], "O130": [-0.61, -3.27, 1.03], "O174": [-3.43, 0.82, 0.19], "O95": [-1.78, -1.08, -2.88], "O108": [-3.11, -1.94, 0.04], "Hf65": [-2.7, 1.79, 1.86], "Hf93": [2.28, -2.99, -0.56], "O185": [-0.05, -1.94, 3.32], "O176": [3.67, 0.4, 1.18], "Hf53": [1.7, -1.45, -3.33], "O180": [3.75, -1.57, -0.67], "O120": [3.08, 0.01, -2.78], "O183": [0.58, -0.17, -4.33], "O124": [0.27, -2.92, -3.6], "O123": [-3.79, 0.2, 2.86], "O157": [2.6, -3.31, -2.67], "O171": [-3.67, 3.39, 1.0], "O113": [4.88, 1.12, -1.04], "O117": [-2.51, 3.32, 3.15], "O134": [2.26, 4.14, 2.39], "O152": [0.14, 3.54, 4.09], "O167": [4.38, 2.39, -3.07], "Hf59": [5.05, 0.4, -3.06], "O96": [2.86, 2.7, 4.44], "Hf56": [5.52, -2.55, -0.77], "O115": [0.64, -4.95, 3.78], "O132": [6.21, -0.86, -1.65], "O155": [4.5, -1.18, -4.53], "Hf49": [2.06, 4.57, 4.5], "H191": [4.47, -0.75, -5.4], "O99": [-6.1, 0.97, -4.12], "O131": [3.17, -4.9, 5.18], "O109": [0.75, 4.89, 6.15], "Hf70": [5.86, -2.91, -4.66], "Hf81": [5.78, 2.78, 5.1], "Hf82": [5.32, -4.96, 5.25], "O189": [4.89, 4.24, 6.33], "H196": [5.0, 4.1, 7.28]}}}, {"charge": "+4", "formation_energy_eV": {"r²SCAN": 2.64}, "in_HSE06": {"net_spin_moment_mu_B": 0, "atoms": [{"atom": "S199", "bonds_angstrom": {"O130": 1.602, "O186": 1.606, "Hf93": 2.694}, "bond_angles_degrees": [96.8, 108.0, 121.4], "iao_charge": 0.95}, {"atom": "Hf49", "bonds_angstrom": {"O131": 1.993, "O96": 2.035, "O109": 2.135, "O134": 2.154, "O115": 2.165, "O152": 2.219}, "iao_charge": 1.62, "iao_charge_in_the_clean_stack": 1.61}, {"atom": "O189", "bonds_angstrom": {"H196": 0.962, "Hf81": 2.11, "Hf82": 2.123}, "bond_angles_degrees": [101.1, 113.3, 126.9], "iao_charge": -0.75, "iao_charge_in_the_clean_stack": -0.79}, {"atom": "Hf53", "bonds_angstrom": {"O183": 1.971, "O110": 1.976, "O120": 2.082, "O124": 2.09, "O157": 2.165}, "iao_charge": 1.64, "iao_charge_in_the_clean_stack": 1.6}, {"atom": "O155", "bonds_angstrom": {"H191": 0.971, "Hf70": 2.198, "Hf59": 2.233}, "bond_angles_degrees": [106.0, 108.3, 117.1], "iao_charge": -0.82}, {"atom": "Hf59", "bonds_angstrom": {"O99": 1.949, "O120": 2.016, "O167": 2.095, "O113": 2.131, "O155": 2.233, "O132": 2.233}, "iao_charge": 1.58, "iao_charge_in_the_clean_stack": 1.55}, {"atom": "O180", "bonds_angstrom": {"Hf56": 2.031, "Hf88": 2.045, "Hf93": 2.054}, "bond_angles_degrees": [108.6, 110.1, 140.7], "iao_charge": -0.74, "iao_charge_in_the_clean_stack": -0.82}, {"atom": "Hf65", "bonds_angstrom": {"O117": 2.02, "O174": 2.049, "O107": 2.056, "O171": 2.06, "O151": 2.132, "O123": 2.182}, "iao_charge": 1.55, "iao_charge_in_the_clean_stack": 1.53}], "new_bonds_angstrom": {"Hf52–O143": 2.14, "Hf54–O118": 2.7, "Hf69–O95": 2.51, "Hf71–O104": 2.21, "Hf71–O111": 2.18, "Hf80–O147": 2.27, "Hf86–O106": 2.08, "Hf88–O113": 2.09, "Hf92–O145": 2.25, "Hf93–S199": 2.69, "O130–S199": 1.6, "O186–S199": 1.61}, "broken_bonds_angstrom": {"Hf49–O189": 3.42, "Hf53–O155": 3.08, "Hf59–O180": 3.41, "Hf65–O182": 3.34, "Hf65–O186": 3.42, "Hf71–O107": 3.49, "Hf79–O120": 3.17, "Hf81–O96": 2.98, "Hf82–O136": 3.57, "Hf87–O106": 3.2, "Hf88–O104": 3.13, "Hf91–O186": 3.5, "Hf92–O174": 3.55}, "largest_move_of_a_host_atom_angstrom": {"within 5 Å": 1.71, "beyond": 1.25}, "localised_orbitals": [{"eV": -0.89, "spin": "both", "filling": 1.0, "share_on_the_near_atoms": 0.72, "largest_shares": {"S199": 0.33, "O130": 0.11, "O186": 0.08}}], "included_correction_for_periodic_images_eV": 0.41, "near_atoms_angstrom": {"O186": [-0.63, -0.75, 0.76], "S199": [-0.35, -2.13, 0.0], "O110": [1.36, -1.08, -1.46], "O168": [-1.06, 1.14, -1.84], "Hf52": [-2.19, -0.46, -1.03], "O107": [-1.03, 2.35, 0.77], "Hf71": [0.66, -0.07, 2.64], "O179": [1.3, 1.71, 1.75], "O104": [1.8, -1.56, 1.47], "Hf58": [-0.03, 2.74, -1.02], "Hf88": [2.91, 0.32, -0.77], "O100": [1.84, 1.99, -1.38], "O174": [-3.33, 0.72, 0.23], "O151": [-1.06, 1.1, 3.1], "O95": [-1.76, -1.12, -2.87], "O130": [-0.69, -3.33], "Hf93": [2.16, -2.92, -0.59], "Hf65": [-2.67, 1.77, 1.87], "O108": [-3.16, -1.98, 0.06], "O185": [-0.09, -1.93, 3.31], "O176": [3.67, 0.42, 1.17], "Hf53": [1.71, -1.42, -3.38], "O180": [3.7, -1.56, -0.64], "O120": [3.11, 0.01, -2.82], "O183": [0.58, -0.14, -4.38], "O124": [0.27, -2.91, -3.64], "O123": [-3.78, 0.2, 2.9], "O157": [2.57, -3.27, -2.68], "O171": [-3.65, 3.36, 1.0], "O113": [4.81, 1.15, -1.06], "O117": [-2.54, 3.3, 3.18], "O134": [2.27, 4.16, 2.37], "O152": [0.14, 3.55, 4.08], "O167": [4.41, 2.41, -3.11], "Hf59": [5.07, 0.43, -3.05], "O96": [2.86, 2.72, 4.43], "Hf56": [5.48, -2.54, -0.75], "O115": [0.64, -4.93, 3.76], "O132": [6.21, -0.83, -1.6], "O155": [4.55, -1.16, -4.53], "Hf49": [2.06, 4.59, 4.48], "H191": [4.55, -0.72, -5.4], "O99": [-6.03, -4.09], "O131": [3.17, -4.9, 5.19], "O109": [0.76, 4.89, 6.14], "Hf70": [5.87, -2.91, -4.64], "Hf81": [5.77, 2.78, 5.09], "Hf82": [5.31, -4.96, 5.24], "O189": [4.91, 4.25, 6.34], "H196": [5.08, 4.09, 7.28]}}}, {"charge": "+2", "formation_energy_eV": {"HSE06": 1.99, "r²SCAN": 2.99}, "in_HSE06": {"net_spin_moment_mu_B": 0, "atoms": [{"atom": "S199", "bonds_angstrom": {"O186": 1.716, "Hf52": 2.549, "Hf88": 2.973}, "bond_angles_degrees": [87.9, 116.8, 138.8], "iao_charge": 0.05}, {"atom": "Hf52", "bonds_angstrom": {"O95": 1.99, "O143": 2.049, "O174": 2.068, "O108": 2.094, "O168": 2.153, "S199": 2.549}, "iao_charge": 1.45, "iao_charge_in_the_clean_stack": 1.61}, {"atom": "O186", "bonds_angstrom": {"S199": 1.716, "Hf71": 2.203, "Hf91": 2.415, "Hf65": 2.442}, "bond_angles_degrees": [86.0, 93.7, 100.6, 118.0, 125.9, 136.1], "iao_charge": -0.71, "iao_charge_in_the_clean_stack": -0.76}, {"atom": "Hf65", "bonds_angstrom": {"O117": 2.027, "O107": 2.037, "O171": 2.068, "O174": 2.077, "O123": 2.17, "O151": 2.256, "O186": 2.442}, "iao_charge": 1.54, "iao_charge_in_the_clean_stack": 1.53}, {"atom": "O182", "bonds_angstrom": {"Hf61": 2.101, "Hf80": 2.114, "Hf67": 2.16}, "bond_angles_degrees": [104.1, 105.3, 143.8], "iao_charge": -0.79, "iao_charge_in_the_clean_stack": -0.82}, {"atom": "Hf71", "bonds_angstrom": {"O150": 2.015, "O179": 2.035, "O151": 2.063, "O185": 2.077, "O186": 2.203, "O111": 2.358}, "iao_charge": 1.5, "iao_charge_in_the_clean_stack": 1.58}, {"atom": "O107", "bonds_angstrom": {"Hf65": 2.037, "Hf58": 2.041, "Hf50": 2.114}, "bond_angles_degrees": [100.8, 115.8, 140.2], "iao_charge": -0.75, "iao_charge_in_the_clean_stack": -0.78}, {"atom": "Hf92", "bonds_angstrom": {"O171": 1.973, "O148": 2.004, "O144": 2.11, "O187": 2.124, "O98": 2.198, "O116": 2.255, "O145": 2.571}, "iao_charge": 1.56, "iao_charge_in_the_clean_stack": 1.55}], "new_bonds_angstrom": {"Hf52–O143": 2.05, "Hf52–S199": 2.55, "Hf69–O95": 2.58, "Hf71–O111": 2.36, "Hf80–O147": 2.52, "Hf88–S199": 2.97, "Hf92–O145": 2.57, "O186–S199": 1.72}, "broken_bonds_angstrom": {"Hf52–O186": 3.02, "Hf65–O182": 2.93, "Hf71–O107": 3.18, "Hf92–O174": 3.2}, "largest_move_of_a_host_atom_angstrom": {"within 5 Å": 0.73, "beyond": 0.39}, "localised_orbitals": [{"eV": -0.83, "spin": "both", "filling": 1.0, "share_on_the_near_atoms": 0.88, "largest_shares": {"S199": 0.55, "O186": 0.13}}], "included_correction_for_periodic_images_eV": 0.12, "near_atoms_angstrom": {"S199": [-0.41, -0.7, 0.4], "O186": [-1.47, -0.27, 1.67], "Hf88": [2.31, 0.0, -0.57], "O110": [1.19, -1.48, -1.51], "Hf52": [-2.34, -0.32, -1.22], "O168": [-1.2, 1.31, -2.05], "O100": [1.64, 1.96, -1.08], "O107": [-0.98, 2.43, 0.95], "Hf71": [0.34, 0.22, 2.82], "O179": [1.28, 1.79, 1.91], "O104": [2.13, -1.77], "Hf58": [-0.23, 2.78], "O174": [-3.31, 0.97, 0.06], "O108": [-3.05, -1.88, -0.02], "O95": [-1.78, -1.06, -2.99], "O176": [3.54, 0.45], "O185": [0.15, -1.79, 3.28], "Hf65": [-2.7, 1.84, 1.85], "O151": [-1.13, 1.54, 3.44], "Hf50": [0.32, 3.6, 2.13], "O111": [2.63, 0.27, 3.37], "Hf91": [-3.44, -1.63, 2.02], "O143": [-4.09, 0.08, -2.2], "O116": [-1.76, 4.14, -1.38], "O123": [-3.72, 0.32, 3.03], "O150": [0.54, 0.24, 4.83], "O171": [-3.36, 3.55, 0.9], "Hf67": [-5.35, 0.54, -0.37], "O117": [-3.19, 3.25, 3.22], "Hf92": [-3.96, 3.94, -0.94], "O98": [-3.53, 3.46, -3.04], "O145": [-2.84, -5.07, 0.27], "O144": [-5.2, 2.37, -1.61], "O182": [-5.59, 1.86, 1.33], "Hf61": [-5.87, 0.55, 2.95], "O187": [-5.86, 4.16, -0.01], "O148": [-4.45, -5.33, -1.85], "Hf80": [6.29, 3.71, 1.95]}}, "change of HSE06's formation energy in a cell of twice the area, eV": 0.1, "higher_forms_without_the_electronic_search": {"r²SCAN": [{"eV_higher": 0.31, "net_spin_moment_mu_B": 0, "new_bonds_angstrom": {"Hf52–S199": 2.54, "O110–S199": 1.76}}, {"eV_higher": 0.38, "net_spin_moment_mu_B": 0, "new_bonds_angstrom": {"Hf52–S199": 2.99, "Hf71–S199": 2.5, "Hf88–S199": 2.51, "O104–S199": 1.71}}]}}, {"charge": "+1", "formation_energy_eV": {"HSE06": 3.2, "r²SCAN": 3.74}, "in_HSE06": {"net_spin_moment_mu_B": 1, "atoms": [{"atom": "S199", "bonds_angstrom": {"Hf88": 2.497, "Hf71": 2.554, "Hf52": 2.607}, "bond_angles_degrees": [107.2, 110.8, 135.8], "iao_charge": -0.12}], "new_bonds_angstrom": {"Hf52–O143": 2.12, "Hf52–S199": 2.61, "Hf71–S199": 2.55, "Hf88–S199": 2.5}, "largest_move_of_a_host_atom_angstrom": {"within 5 Å": 0.57, "beyond": 0.17}, "hirshfeld_spins": {"S199": 0.6}, "hyperfine_couplings_MHz": [{"atom": "S199", "isotope": "S-33", "isotropic": 40.0, "principal_values": [-32.6, -31.8, 184.5]}, {"atom": "O110", "isotope": "O-17", "isotropic": -54.2, "principal_values": [-80.1, -41.4, -41.2]}, {"atom": "O107", "isotope": "O-17", "isotropic": -21.3, "principal_values": [-44.7, -9.7, -9.6]}, {"atom": "O104", "isotope": "O-17", "isotropic": -20.0, "principal_values": [-39.4, -10.4, -10.1]}], "localised_orbitals": [{"eV": -1.29, "spin": "down", "filling": 1.0, "share_on_the_near_atoms": 0.75, "largest_shares": {"S199": 0.37, "O186": 0.14, "O110": 0.06}}, {"eV": -1.26, "spin": "up", "filling": 1.0, "share_on_the_near_atoms": 0.74, "largest_shares": {"S199": 0.32, "O186": 0.13, "O110": 0.1, "O104": 0.06}}, {"eV": 0.84, "spin": "down", "filling": 0.0, "largest_shares": {"S199": 0.56}}], "included_correction_for_periodic_images_eV": 0.03, "near_atoms_angstrom": {"S199": [0.04, -0.36, 0.08], "Hf88": [2.39, -0.01, -0.69], "Hf52": [-2.32, -0.21, -1.0], "Hf71": [-0.22, 0.3, 2.54], "O186": [-2.08, -0.09, 1.58], "O107": [-0.97, 2.23], "O110": [1.28, -1.62, -1.66], "O168": [-1.17, 1.36, -2.03], "O100": [1.74, 1.98, -1.11], "Hf58": [-0.17, 2.75, -0.88], "O104": [2.16, -1.77], "O179": [1.21, 1.7, 2.14], "O95": [-1.82, -1.02, -2.75], "O185": [0.0, -1.71, 3.09], "O108": [-3.07, -1.89, -0.07], "O176": [3.48, 0.49], "O174": [-3.42, 1.38, -0.19]}}, "change of HSE06's formation energy in a cell of twice the area, eV": -0.02}, {"charge": "0", "formation_energy_eV": {"HSE06": 3.18, "r²SCAN": 3.55}, "in_HSE06": {"net_spin_moment_mu_B": 0, "atoms": [{"atom": "S199", "bonds_angstrom": {"Hf88": 2.439, "Hf52": 2.509, "Hf71": 2.52, "Hf58": 2.74}, "bond_angles_degrees": [84.3, 89.6, 98.4, 107.2, 113.1, 139.7], "iao_charge": -0.41}], "new_bonds_angstrom": {"Hf52–O143": 2.17, "Hf52–S199": 2.51, "Hf58–S199": 2.74, "Hf63–O168": 2.78, "Hf71–S199": 2.52, "Hf88–S199": 2.44}, "largest_move_of_a_host_atom_angstrom": {"within 5 Å": 0.56, "beyond": 0.18}, "localised_orbitals": [{"eV": -1.1, "spin": "both", "filling": 1.0, "share_on_the_near_atoms": 0.57, "largest_shares": {"S199": 0.28, "O186": 0.12}}, {"eV": -0.75, "spin": "both", "filling": 1.0, "share_on_the_near_atoms": 0.69, "largest_shares": {"S199": 0.37, "O107": 0.1, "O110": 0.06}}], "included_correction_for_periodic_images_eV": 0.0, "near_atoms_angstrom": {"S199": [0.0, 0.0, 0.0], "Hf88": [2.33, -0.04, -0.71], "Hf52": [-2.3, -0.19, -0.98], "Hf71": [-0.27, 0.35, 2.48], "O186": [-2.14, -0.07, 1.56], "O110": [1.28, -1.67, -1.71], "Hf58": [-0.18, 2.62, -0.8], "O107": [-1.09, 2.43, 1.13], "O100": [1.78, 1.99, -1.12], "O168": [-1.25, 1.49, -2.16], "O104": [2.15, -1.8, 0.84], "O179": [1.17, 1.8, 2.17], "O95": [-1.82, -0.98, -2.74], "O185": [-0.03, -1.66, 3.03], "O176": [3.42, 0.5, 0.95], "O108": [-3.1, -1.88, -0.08], "O174": [-3.42, 1.41, -0.19]}}, "change of HSE06's formation energy in a cell of twice the area, eV": -0.02, "higher_forms_without_the_electronic_search": {"r²SCAN": [{"eV_higher": 0.55, "net_spin_moment_mu_B": 0, "new_bonds_angstrom": {"Hf52–O110": 2.26, "Hf52–O129": 2.12, "Hf52–O130": 2.28, "Hf52–S199": 2.48, "Hf58–S199": 2.63, "Hf63–O168": 2.34, "Hf71–S199": 2.56, "Hf88–S199": 2.47, "Hf93–O130": 2.69}, "broken_bonds_angstrom": {"Hf52–O143": 3.9, "Hf52–O168": 3.94, "Hf52–O174": 4.34, "Hf52–O186": 3.52, "Hf67–O182": 2.89}}]}}], "to_add_to_HSE06's_formation_energies_eV": {"with S from monolayer WS₂ that is in equilibrium with the element W": 1.36, "with O from amorphous HfO₂ that is in equilibrium with the element Hf": -5.25}, "charges_tried_and_not_held": {"HSE06": {"+3": "a hole lay in the stack's own filled states, wholly or in part"}, "r²SCAN": {"+3": "a hole lay in the stack's own filled states, wholly or in part"}}, "agreement_of_the_functionals": {"formation_energies_of_one_sign": "6 of 6"}, "run_times": ["r²SCAN relaxation in our DFT code (198 atoms): 143 s on 16 vCPUs (AMD EPYC).", "search of the defect's forms with the learned potential PET-MAD, 2 runs (198 atoms): 114 to 130 s each on 16 vCPUs (AMD EPYC, Intel Xeon).", "r²SCAN single point with a search for lower states in our DFT code (198 atoms): 217 s on 16 vCPUs (AMD EPYC).", "r²SCAN rough single points on the proposed forms in our DFT code, 3 runs (198 atoms): 47 to 203 s each on 16 vCPUs (AMD EPYC 9755).", "r²SCAN relaxation in our DFT code, 24 runs (198 atoms): 16 to 46 s each on one H100.", "relaxations with a learned potential, and not DFT, 6 runs (198 atoms): 7 to 14 s each on one shared H100.", "r²SCAN single point with a search for lower states in our DFT code, 7 runs (198 atoms): 16 to 20 s each on one H100.", "HSE06 relaxation in our DFT code (198 atoms): 1,190 s on 16 vCPUs (AMD EPYC).", "HSE06 single point with a search for lower states in our DFT code (198 atoms): 57 s on one H200.", "HSE06 relaxation in our DFT code, 16 runs (198 to 396 atoms): 24 to 297 s each on one H100.", "HSE06 single point with a search for lower states in our DFT code, 9 runs (198 atoms): 54 to 61 s each on one H100.", "HISS single point with a search for lower states in our DFT code, 7 runs (198 atoms): 72 to 91 s each on one H100.", "TASK single point with a search for lower states in our DFT code, 6 runs (198 atoms): 17 to 32 s each on one H100.", "TASK single point with a search for lower states in our DFT code (198 atoms): 602 s on 16 vCPUs (AMD EPYC).", "HSE06 relaxation in our DFT code (396 atoms): 54 s on one H200."]}